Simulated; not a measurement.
{"formula": "CdTe", "space_group": "F-43m", "property": "the elastic constants, and the bulk, shear and Young's moduli", "method": {"name": "small strains, starting from the crystal as relaxed in rev-vdW-DF2", "program": "VASP 6.6.1", "run_in": "rev-vdW-DF2", "as_run": ["VASP strained the relaxed crystal, in rev-vdW-DF2."], "in_general": "The cell is strained slightly along each independent direction, its atoms are relaxed, and the elastic constants are read from the stresses, in the ground state's own method and magnetic order. The moduli are Hill's means for a dense polycrystal at 0 K. They say how a perfect crystal gives at first, and nothing of when it yields or breaks. Our DFT code, VASP or ABINIT gives the forces and stresses, and our own scripts fit the constants to them. Outside our DFT code they also relax the atoms, and they correct VASP's stress for its cutoff."}, "notes": ["VASP strained the relaxed crystal, in rev-vdW-DF2."], "values": {"bulk_modulus_in_GPa": 38, "shear_modulus_in_GPa": 13, "Young's_modulus_in_GPa": 34}, "structure": {"cell": {"a": 6.556}, "sites": [["Cd", "4a", 0, 0, 0], ["Te", "4c", 0.25, 0.25, 0.25]], "relaxed_in": "rev-vdW-DF2", "starting_structure": "a measured one from the Crystallography Open Database"}, "notes_on_the_results": {"notes": ["Elastic constants in GPa (atoms relaxed under strains of about 1%): C₁₁ = 48.2, C₁₂ = 33.1, C₄₄ = 18.2.", "A polycrystal, by Hill's mean: bulk modulus 38.1 GPa, shear modulus 12.8 GPa, Young's modulus 34.5 GPa, Poisson's ratio 0.35."]}, "run_times": {"this_calculation": ["The learned potential PET-OMat, finite-difference Hessian to precondition DFT's relaxation, 2 runs (2 atoms): 7 to 8 s each on 4 vCPUs (AMD EPYC).", "VASP, rev-vdW-DF2 relaxation in a fixed cell for the elastic constants, 2 runs (2 atoms, 9×9×9 k-mesh, 2 steps): 43 to 63 s each on 16 vCPUs.", "Together these used 29 vCPU-minutes."]}}